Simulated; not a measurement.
{"formula": "GdRh", "space_group": "Pm-3m", "property": "relaxed structure and ground state", "method": {"name": "BLYP", "program": "dft", "in_general": "The crystal is relaxed with density functional theory in a plane-wave PAW code, using BLYP, a GGA functional, with spin. DFT starts from a learned potential's guess (PET-MAD or PET-OMat) where that lies near the starting structure, and from the starting structure too where the guess goes far. A few collinear magnetic orders are tried wherever a moment survives, and the relaxation keeps the starting symmetry unless such an order lowers it. All this is at 0 K, for perfectly ordered crystals, without zero-point energy, spin–orbit coupling, a Hubbard U or long-range dispersion forces."}, "caution": "Some of these results are doubtful; see the notes after them.", "structure": {"cell": {"a": 3.52}, "sites": [["Gd", "1a", 0, 0, 0], ["Rh", "1b", 0.5, 0.5, 0.5]], "relaxed_in": "BLYP", "starting_structure": "a measured one from the Crystallography Open Database", "before_relaxation": {"space_group": "Pm-3m", "cell": {"a": 3.435}, "sites": [["Gd", "1a", 0, 0, 0], ["Rh", "1b", 0.5, 0.5, 0.5]]}}, "values": {"volume_Å3_per_atom": 21.81, "density_g_per_cm3": 9.91, "formation_energy_eV_per_atom": -0.896, "band_gap_eV": 0.0, "magnetic_order": "antiferromagnetic", "net_spin_moment_μB_per_formula_unit": 0.0, "largest_atomic_spin_moment_μB": 6.94}, "measured": ["Measured at an unlisted temperature: a = 3.435 Å (Zeitschrift für Metallkunde 64, 197, 1973; COD 1523669). The relaxed volume is 7.6% larger."], "notes_on_the_results": {"notes": ["Relaxed GdRh: space group Pm-3m, 2 atoms in the primitive cell, 21.81 Å³ per atom, 9.91 g/cm³", "Neighbours: Gd has 8 Rh at 3.05 Å and 6 Gd at 3.52 Å. Rh has 8 Gd at 3.05 Å and 6 Rh at 3.52 Å.", "Formation energy: −0.896 eV per atom, from hcp Gd (space group P6_3/mmc, antiferromagnetic in BLYP, unlike the real metal) and fcc Rh (space group Fm-3m).", "Magnetism: undecided, since the lowest states are too close to rank with confidence. One has a net moment of 7.0 μB per formula unit, and the results here are for another, which is antiferromagnetic, with no net moment. Spins are opposed in 2/3 of the Gd–Gd pairs at 3.52 Å and in 2/3 at 4.98 Å. The spins form alternating (110) layers, 2.5 Å apart. The moments within atomic spheres, whose radii are about 0.4 of each atom's shortest bond and so grow with it, are Gd ±6.94 μB.", "This is the lowest state found from four collinear starts. On the structure relaxed from parallel spins, rougher runs with fewer k-points give the states these energies in meV per Gd, by the share of Gd–Gd pairs that are opposed: parallel, 0; this order (2/3 at 3.52 Å), +0.5; 1/3 at 3.52 Å, +1.1; all at 3.52 Å, +4.2. With each relaxed and with the full k-points, this state lies 0.7 meV per Gd below parallel spins.", "This order strains the crystal by up to 0.3%, which is averaged out in the structure above.", "Band gap (BLYP): none, so it is a metal. The density of states at the Fermi level, averaged over about 0.1 eV, is 0.60 per eV per atom."]}, "run_times": {"this_calculation": ["BLYP single point, 8 runs (spin-polarised): from 2 s (2 atoms, 256 k-points) to 9 s (4 atoms, 686 k-points, light settings) on 4 vCPUs (AMD EPYC), summing to 32 s.", "BLYP relaxation, 2 runs (2 atoms, spin-polarised): 14 s (2,000 k-points, 6 steps) and 16 s (5,324 k-points, 4 steps) on 4 vCPUs (AMD EPYC).", "BLYP relaxation (4 atoms, 2,662 k-points, spin-polarised, 5 steps): 18 s on 16 vCPUs (AMD EPYC).", "BLYP single point with band energies (4 atoms, 2,662 k-points, bands at 249 k-points, spin-polarised): 38 s on 4 vCPUs (AMD EPYC).", "Together these used 11 vCPU-minutes."]}}